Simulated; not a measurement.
{"formula": "SrTiO3", "space_group": "P4mm", "property": "surface energy and band edges", "of": {"face": "(0 0 1)", "terminations": ["SrO, with TiO2 at 1.97 Å beneath it as cut", "TiO2, with SrO at 1.97 Å beneath it as cut"]}, "method": {"name": "r²SCAN on a slab", "program": "dft"}, "notes": ["Those differ slightly, which adds to the error of any difference between the runs, and can by itself fail a check.", "The cut breaks 26.2 Sr–O (2.72 Å) and 6.6 Ti–O (2.04 Å) bonds per nm², for the two new faces together.", "The slab's two sides differ, so its energy and stress are their means, and any pair of numbers is in the order of the terminations.", "The slab is bare and stoichiometric. A learned potential (PET-OMat) chose its cut.", "The remaining notes are on the crystal's structure and ground state.", "The gap in r²SCAN is typically 20 to 30% too narrow, by our tests."], "caution": "Some of these results are doubtful; see the notes after them.", "structure": {"cell": {"a": 3.904, "c": 3.922}, "sites": [["Sr", "1a", 0, 0, 0], ["Ti", "1b", 0.5, 0.5, 0.4965], ["O", "1b", 0.5, 0.5, 0.0161], ["O", "2c", 0.5, 0, 0.516]], "relaxed_in": "r²SCAN", "starting_structure": "a calculated one from the Open Quantum Materials Database", "slab": {"atoms": 30, "thickness_A": 23.5, "surface_cell": {"a": 3.9, "b": 3.9, "gamma": 90.0}}}, "values": {"mean_surface_energy_J_per_m2": null, "ionisation_energy_eV": null, "electron_affinity_eV": null}, "ground_state": {"method": "r²SCAN", "program": "dft", "energy_above_hull_meV_per_atom": 0, "magnetic_order": "none"}, "notes_on_the_results": {"notes": ["As cut, the slab has an electric field inside, from a polar cut or from charge that passes between its sides, and it wasn't relaxed. Another termination of this face needn't have one. Such a field tilts a slab's levels, and makes its energy depend on its thickness. So its figures are unreliable, and none is given as a value."], "on_the_method": {"known_error": "None applies, since it gives no value."}}, "run_times": {"this_property": ["The learned potential PET-OMat, first guess at the structure, which DFT may not use (5 atoms): 7 s on 4 vCPUs (Intel Xeon).", "The learned potential PET-OMat, screening and relaxations of candidate slabs, 4 runs (at most 128 atoms): from 37 s (1 face) to 5.3 min (12 faces) on 16 vCPUs, summing to 7.5 min.", "r²SCAN relaxation in a fixed cell, 6 runs (cell with vacuum): from 15 s (20 atoms, 25 k-points, 6 steps) to 59 s (60 atoms, 15 k-points, 9 steps) on 16 vCPUs (AMD EPYC), summing to 3.9 min.", "r²SCAN single point, 7 runs (cell with vacuum): from 17 s (30 atoms, 36 k-points) to 94 s (40 atoms, 140 k-points) on 16 vCPUs, summing to 4.7 min.", "r²SCAN single point, 12 runs: from 5 s (5 atoms, 252 k-points) to 78 s (40 atoms, 18 k-points, cell with vacuum) on 4 vCPUs (AMD EPYC), summing to 5.5 min.", "r²SCAN single point with band energies, 3 runs (cell with vacuum): from 37 s (30 atoms, 36 k-points, bands at 39 k-points) to 83 s (80 atoms, 12 k-points, bands at 22 k-points) on 16 vCPUs (AMD EPYC), summing to 3.2 min.", "r²SCAN single point with band energies, 2 runs (5 atoms, bands at 1 k-point): 4 s (128 k-points) and 4 s (108 k-points) on 4 vCPUs (AMD EPYC).", "HSE06 single point with band energies (5 atoms, 128 k-points, bands at 2 k-points): 9 s on 16 vCPUs (AMD EPYC).", "HSE06 single point, 3 runs (cell with vacuum): from 92 s (20 atoms, 16 k-points) to 12 min (60 atoms, 6 k-points) on 16 vCPUs (AMD EPYC), summing to 20 min.", "r²SCAN single point (30 atoms, 36 k-points, cell with vacuum): 64 s on 4 vCPUs (AMD EPYC).", "r²SCAN single point (30 atoms, 196 k-points, cell with vacuum): 46 s on 16 vCPUs (AMD EPYC).", "Together these used 11 vCPU-hours.", "These runs were for 5 cuts of its faces together."]}}